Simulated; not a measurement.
{"pair": "Al–Cr", "atomic_numbers": [13, 24], "series": ["Short-range repulsion between Al and another atom", "Short-range repulsion between Cr and another atom"], "about": "The energy of two neutral atoms as they're pushed together, over that of the separate atoms in the same method. It sets how an ion scatters and slows in plasma etching, sputtering and implantation. Each value is that of the lowest electronic state found with the nuclei at rest. A real collision can be too fast to stay in that state, and can eject electrons, and in a solid the neighbours change the last few eV.", "method": "All-electron calculations in PySCF, spin-unrestricted, with scalar relativity (spin-free X2C), Gaussian nuclei, density fitting and no spin–orbit coupling. The basis is Dyall's uncontracted all-electron triple-zeta one, to which we added even-tempered diffuse functions, and d and f functions in its gaps. It has no counterpoise correction. Of the functionals, r²SCAN is the main one, and only ωB97M-V has a term for dispersion.", "search": "At each distance r²SCAN searched the spins and the numbers of filled σ, π, δ and φ orbitals, in the like double-zeta basis, with real orbitals and the symmetry C2v. It moved one electron at a time, tried the neighbouring distances' configurations and orbitals, and tried opposite spins on the two atoms. The other methods ranked up to twelve of its configurations within 2 eV of its lowest, in that basis. Its own lowest few and each of theirs were then run in the triple-zeta basis, where each method gives its lowest. They all start from r²SCAN's orbitals, so they can miss a state that it puts higher or lacks, as where Hartree–Fock would part the two spins further, or slide into another of the same symmetry. No solution's stability was tested, so one may be a saddle point, and too high. For each free atom, up to eight within 2 eV were run in every method. A d-block atom was also run from every high-spin filling of its s and d orbitals, and of their hybrids. Under about 100 eV, Hartree–Fock then made a like search of its own for the pair, and gives the lower of its two results. MP2 and CCSD(T) weren't run on that search's states.", "correlated_methods": "CCSD(T) is unrestricted MP2 in the triple-zeta basis, plus the difference between CCSD(T) and MP2 in the double-zeta one, without its highest empty orbitals. For the pair it's the lowest over the configurations that are lowest in r²SCAN, ωB97M-V or MP2. A run with an amplitude over 0.6 has broken down, and isn't counted, for the pair or for an atom. CCSD(T) also needs the same Hartree–Fock determinant in both bases. So under 100 eV it isn't given where a jump in the difference between their MP2 correlation energies suggests otherwise, as at about 0.2% of points. MP2 and CCSD(T) correlate the outer 35 of the 37 electrons, and are given only at distances where a gap still lies between those and the rest. In MP2 tests of four heavy pairs that freeze shallow shells, that raised the repulsion by up to 4% at 20 to 110 eV, and by up to 16% at a few eV.", "formulas": "ZBL, Kr–C and Molière aren't calculations of this pair. They're the general screened Coulomb formulas that simulators of sputtering and implantation use, with the last two on Firsov's screening length, as in SDTrimSP's manual (Mutzke et al., report IPP 2019-02).", "numerical_checks": "A sample of 89 pairs was searched again, about twice as widely. Atoms with open d shells are the hardest to search, and there is one such atom in 39 of those pairs, and two in 14. Of the sample's 1845 distances, the second search was over 0.05 eV lower at 5 (at worst by 0.08 eV, for Mg–La at 2.2 Å, or 4% of its energy of 2.11 eV), and the first at 4 (at worst by 0.12 eV, for Br–Zr at 2 Å, or 7.1% of its energy of -1.67 eV). At 24 test geometries of 12 pairs, a much finer grid, exact integrals on the same density, and dropping fewer nearly dependent functions each moved r²SCAN's repulsion by at most 0.004 eV, and at most 0.7%.", "lab_check": "This sort of pair hasn't been checked against measurements, which we have only for pairs of noble gases. Pairs of noble gases missed our check against 26 curves of 14 pairs, which were fitted to the scattering of fast beams between 1954 and 1974, and mostly come from one review (Leonas, Sov. Phys. Usp. 15, 266 (1973)). At the middles of those curves, from 0.4 to 78 eV, r²SCAN's closest approach is off by a mean 5.4% (the mark was 5%, the signed mean is +3.7% and the worst 13%), CCSD(T)'s by 5.4% and the ZBL formula's by 9.7%. In its changes between pairs, of a mean 0.61 Å, r²SCAN is off by 21% (the mark was a third), with the right sign in 219 of the 222 over 0.1 Å.", "doubts": ["Some of these results are doubtful; see the notes after them."], "free_atoms_in_r²SCAN": {"Al": {"spin": 1, "highest_filled_level_eV": -3.33}, "Cr": {"spin": 6, "highest_filled_level_eV": -3.82}}, "energies_eV": [{"distance_Å": 0.15, "r²SCAN": 10731.9, "LDA": 10717.0, "PBE0": 10730.1, "ωB97M-V": 10733.6, "Hartree–Fock": 10740.0, "MP2": 10732.2, "CCSD(T)": 10732.9, "ZBL": 10581.9, "Kr–C": 10793.4, "Molière": 10349.9}, {"distance_Å": 0.2, "r²SCAN": 6127.5, "LDA": 6114.8, "PBE0": 6125.7, "ωB97M-V": 6128.7, "Hartree–Fock": 6132.9, "MP2": 6126.4, "CCSD(T)": 6127.0, "ZBL": 6106.6, "Kr–C": 6293.9, "Molière": 6073.1}, {"distance_Å": 0.25, "r²SCAN": 3879.2, "LDA": 3867.3, "PBE0": 3877.2, "ωB97M-V": 3879.9, "Hartree–Fock": 3883.9, "MP2": 3877.8, "CCSD(T)": 3878.5, "ZBL": 3825.8, "Kr–C": 4001.2, "Molière": 3914.1}, {"distance_Å": 0.3, "r²SCAN": 2640.4, "LDA": 2629.7, "PBE0": 2639.3, "ωB97M-V": 2641.1, "Hartree–Fock": 2648.0, "MP2": 2641.2, "CCSD(T)": 2642.1, "ZBL": 2532.7, "Kr–C": 2689.8, "Molière": 2689.5}, {"distance_Å": 0.35, "r²SCAN": 1793.7, "LDA": 1785.1, "PBE0": 1792.4, "ωB97M-V": 1793.9, "Hartree–Fock": 1798.0, "MP2": 1792.7, "CCSD(T)": 1793.4, "ZBL": 1746.2, "Kr–C": 1880.7, "Molière": 1934.4}, {"distance_Å": 0.4, "r²SCAN": 1247.2, "LDA": 1239.9, "PBE0": 1246.1, "ωB97M-V": 1247.1, "Hartree–Fock": 1251.0, "MP2": 1245.8, "CCSD(T)": 1246.4, "ZBL": 1242.8, "Kr–C": 1354.3, "Molière": 1438.7}, {"distance_Å": 0.45, "r²SCAN": 893.5, "LDA": 887.1, "PBE0": 892.7, "ωB97M-V": 893.4, "Hartree–Fock": 897.4, "MP2": 892.2, "CCSD(T)": 892.8, "ZBL": 907.5, "Kr–C": 998.2, "Molière": 1097.0}, {"distance_Å": 0.5, "r²SCAN": 659.6, "LDA": 653.5, "PBE0": 658.9, "ωB97M-V": 659.3, "Hartree–Fock": 663.9, "MP2": 658.5, "CCSD(T)": 659.1, "ZBL": 676.9, "Kr–C": 749.9, "Molière": 852.3}, {"distance_Å": 0.6, "r²SCAN": 388.5, "LDA": 382.8, "PBE0": 388.1, "ωB97M-V": 388.3, "Hartree–Fock": 394.8, "MP2": 387.9, "CCSD(T)": 388.7, "ZBL": 396.0, "Kr–C": 443.1, "Molière": 535.5}, {"distance_Å": 0.7, "r²SCAN": 247.8, "LDA": 242.7, "PBE0": 247.5, "ωB97M-V": 247.6, "Hartree–Fock": 253.4, "MP2": 247.9, "CCSD(T)": 248.1, "ZBL": 243.9, "Kr–C": 274.9, "Molière": 349.1}, {"distance_Å": 0.8, "r²SCAN": 162.2, "LDA": 158.1, "PBE0": 161.9, "ωB97M-V": 162.0, "Hartree–Fock": 167.2, "MP2": 162.1, "CCSD(T)": 162.5, "ZBL": 156.1, "Kr–C": 177.1, "Molière": 233.2}, {"distance_Å": 0.9, "r²SCAN": 103.9, "LDA": 100.7, "PBE0": 103.8, "ωB97M-V": 103.8, "Hartree–Fock": 108.1, "MP2": 103.4, "CCSD(T)": 104.0, "ZBL": 102.9, "Kr–C": 117.5, "Molière": 158.5}, {"distance_Å": 1.0, "r²SCAN": 64.69, "LDA": 61.99, "PBE0": 64.76, "ωB97M-V": 64.65, "Hartree–Fock": 68.89, "MP2": 64.29, "CCSD(T)": 64.84, "ZBL": 69.48, "Kr–C": 79.8, "Molière": 109.2}, {"distance_Å": 1.1, "r²SCAN": 40.65, "LDA": 38.35, "PBE0": 40.88, "ωB97M-V": 40.68, "Hartree–Fock": 45.15, "MP2": 40.58, "CCSD(T)": 40.86, "ZBL": 47.83, "Kr–C": 55.22, "Molière": 75.99}, {"distance_Å": 1.2, "r²SCAN": 26.17, "LDA": 24.16, "PBE0": 26.56, "ωB97M-V": 26.29, "Hartree–Fock": 30.34, "MP2": 26.39, "CCSD(T)": 26.52, "ZBL": 33.5, "Kr–C": 38.79, "Molière": 53.34}, {"distance_Å": 1.3, "r²SCAN": 17.23, "LDA": 15.46, "PBE0": 17.66, "ωB97M-V": 17.42, "Hartree–Fock": 20.72, "MP2": 18.58, "CCSD(T)": 17.67, "ZBL": 23.81, "Kr–C": 27.57, "Molière": 37.7}, {"distance_Å": 1.4, "r²SCAN": 11.51, "LDA": 9.967, "PBE0": 11.92, "ωB97M-V": 11.69, "Hartree–Fock": 14.56, "MP2": 11.31, "CCSD(T)": 11.87, "ZBL": 17.16, "Kr–C": 19.79, "Molière": 26.81}, {"distance_Å": 1.5, "r²SCAN": 7.792, "LDA": 6.409, "PBE0": 8.158, "ωB97M-V": 7.963, "Hartree–Fock": 10.4, "MP2": 8.301, "CCSD(T)": 8.086, "ZBL": 12.52, "Kr–C": 14.31, "Molière": 19.16}, {"distance_Å": 1.6, "r²SCAN": 5.314, "LDA": 4.057, "PBE0": 5.638, "ωB97M-V": 5.484, "Hartree–Fock": 7.509, "MP2": 6.095, "CCSD(T)": 5.559, "ZBL": 9.244, "Kr–C": 10.42, "Molière": 13.76}, {"distance_Å": 1.8, "r²SCAN": 1.949, "LDA": 1.077, "PBE0": 2.242, "ωB97M-V": 2.306, "Hartree–Fock": 3.914, "MP2": 2.62, "CCSD(T)": 2.269, "ZBL": 5.2, "Kr–C": 5.611, "Molière": 7.173}, {"distance_Å": 2.0, "r²SCAN": 0.236, "LDA": -0.466, "PBE0": 0.495, "ωB97M-V": 0.469, "Hartree–Fock": 1.853, "MP2": 0.643, "CCSD(T)": 0.492, "ZBL": 3.036, "Kr–C": 3.068, "Molière": 3.786}, {"distance_Å": 2.2, "r²SCAN": -0.557, "LDA": -1.282, "PBE0": -0.329, "ωB97M-V": -0.665, "Hartree–Fock": 0.724, "MP2": -0.224, "CCSD(T)": -0.587, "ZBL": 1.83, "Kr–C": 1.698, "Molière": 2.019}, {"distance_Å": 2.4, "r²SCAN": -0.921, "LDA": -1.73, "PBE0": -0.869, "ωB97M-V": -1.165, "Hartree–Fock": 0.163, "MP2": -0.644, "CCSD(T)": -1.083, "ZBL": 1.132, "Kr–C": 0.948, "Molière": 1.085}], "closest_approach": {"about": "The turning point of a head-on collision with that energy in the centre-of-mass frame, by interpolating each method's energies.", "values": [{"energy_eV": 1, "distance_Å": {"r²SCAN": 1.892, "LDA": 1.807, "PBE0": 1.926, "ωB97M-V": 1.931, "Hartree–Fock": 2.139, "MP2": 1.95, "CCSD(T)": 1.931, "ZBL": 2.453, "Kr–C": 2.382, "Molière": 2.427}, "formulas'_errors_in_%_of_r²SCAN's_distance": {"ZBL": 29.6, "Kr–C": 25.8, "Molière": 28.2}, "of_the_methods_but_Hartree–Fock": {"spread_in_%_of_r²SCAN's_distance": 7.5, "against_ZBL": "all stop the atoms closer together"}}, {"energy_eV": 3, "distance_Å": {"r²SCAN": 1.723, "LDA": 1.657, "PBE0": 1.743, "ωB97M-V": 1.746, "Hartree–Fock": 1.875, "MP2": 1.772, "CCSD(T)": 1.744, "ZBL": 2.005, "Kr–C": 2.008, "Molière": 2.074}, "formulas'_errors_in_%_of_r²SCAN's_distance": {"ZBL": 16.4, "Kr–C": 16.5, "Molière": 20.4}, "of_the_methods_but_Hartree–Fock": {"spread_in_%_of_r²SCAN's_distance": 6.7, "against_ZBL": "all stop the atoms closer together"}}, {"energy_eV": 10, "distance_Å": {"r²SCAN": 1.436, "LDA": 1.399, "PBE0": 1.446, "ωB97M-V": 1.44, "Hartree–Fock": 1.512, "MP2": 1.436, "CCSD(T)": 1.444, "ZBL": 1.574, "Kr–C": 1.613, "Molière": 1.697}, "formulas'_errors_in_%_of_r²SCAN's_distance": {"ZBL": 9.6, "Kr–C": 12.4, "Molière": 18.2}, "of_the_methods_but_Hartree–Fock": {"spread_in_%_of_r²SCAN's_distance": 3.2, "against_ZBL": "all stop the atoms closer together"}}, {"energy_eV": 30, "distance_Å": {"r²SCAN": 1.168, "LDA": 1.153, "PBE0": 1.171, "ωB97M-V": 1.169, "Hartree–Fock": 1.203, "MP2": 1.168, "CCSD(T)": 1.171, "ZBL": 1.232, "Kr–C": 1.275, "Molière": 1.367}, "formulas'_errors_in_%_of_r²SCAN's_distance": {"ZBL": 5.4, "Kr–C": 9.1, "Molière": 17.0}, "of_the_methods_but_Hartree–Fock": {"spread_in_%_of_r²SCAN's_distance": 1.6, "against_ZBL": "all stop the atoms closer together"}}, {"energy_eV": 100, "distance_Å": {"r²SCAN": 0.908, "LDA": 0.901, "PBE0": 0.908, "ωB97M-V": 0.908, "Hartree–Fock": 0.917, "MP2": 0.907, "CCSD(T)": 0.908, "ZBL": 0.907, "Kr–C": 0.941, "Molière": 1.024}, "formulas'_errors_in_%_of_r²SCAN's_distance": {"ZBL": -0.1, "Kr–C": 3.6, "Molière": 12.7}, "of_the_methods_but_Hartree–Fock": {"spread_in_%_of_r²SCAN's_distance": 0.8, "against_ZBL": "they disagree on the sign"}}, {"energy_eV": 300, "distance_Å": {"r²SCAN": 0.656, "LDA": 0.652, "PBE0": 0.656, "ωB97M-V": 0.656, "Hartree–Fock": 0.661, "MP2": 0.656, "CCSD(T)": 0.656, "ZBL": 0.656, "Kr–C": 0.681, "Molière": 0.737}, "formulas'_errors_in_%_of_r²SCAN's_distance": {"ZBL": 0.0, "Kr–C": 3.8, "Molière": 12.3}, "of_the_methods_but_Hartree–Fock": {"spread_in_%_of_r²SCAN's_distance": 0.6, "against_ZBL": "they disagree on the sign"}}, {"energy_eV": 1000, "distance_Å": {"r²SCAN": 0.4326, "LDA": 0.4316, "PBE0": 0.4325, "ωB97M-V": 0.4326, "Hartree–Fock": 0.4332, "MP2": 0.4324, "CCSD(T)": 0.4325, "ZBL": 0.4342, "Kr–C": 0.4497, "Molière": 0.468}, "formulas'_errors_in_%_of_r²SCAN's_distance": {"ZBL": 0.4, "Kr–C": 4.0, "Molière": 8.2}, "of_the_methods_but_Hartree–Fock": {"spread_in_%_of_r²SCAN's_distance": 0.2, "against_ZBL": "all stop the atoms closer together"}}, {"energy_eV": 3000, "distance_Å": {"r²SCAN": 0.2831, "LDA": 0.2826, "PBE0": 0.2831, "ωB97M-V": 0.2831, "Hartree–Fock": 0.2834, "MP2": 0.2831, "CCSD(T)": 0.2832, "ZBL": 0.2788, "Kr–C": 0.2857, "Molière": 0.2847}, "formulas'_errors_in_%_of_r²SCAN's_distance": {"ZBL": -1.5, "Kr–C": 0.9, "Molière": 0.6}, "of_the_methods_but_Hartree–Fock": {"spread_in_%_of_r²SCAN's_distance": 0.2, "against_ZBL": "all stop the atoms farther apart"}}]}, "momentum_transfer_cross_section": {"about": "The classical scattering integral of 1 − cos θ over the impact area, at that energy in the centre-of-mass frame, by our own quadrature. A calculated curve counts only where it's positive, so the pair's attraction is left out. The nuclear stopping is the energy that the moving atom loses to one at rest, integrated over the impact area, and so is that area times half its loss in a head-on collision. It's for the elements' mean masses, and leaves out electronic stopping.", "values": [{"energy_eV": 100, "area_Å²": {"r²SCAN": 3.04, "LDA": 2.99, "PBE0": 3.04, "ωB97M-V": 3.03, "Hartree–Fock": 3.12, "MP2": 3.03, "CCSD(T)": 3.04, "ZBL": 3.14, "Kr–C": 3.39, "Molière": 3.98}, "formulas'_errors_in_%_of_r²SCAN's_area": {"ZBL": 3.4, "Kr–C": 11.5, "Molière": 31.0}, "nuclear_stopping": {"Al on Cr": {"energy_in_the_laboratory_eV": 152, "eV_Å²": {"r²SCAN": 208.0, "ZBL": 215.0}}, "Cr on Al": {"energy_in_the_laboratory_eV": 293, "eV_Å²": {"r²SCAN": 400.0, "ZBL": 414.0}}}}, {"energy_eV": 300, "area_Å²": {"r²SCAN": 1.74, "LDA": 1.72, "PBE0": 1.74, "ωB97M-V": 1.74, "Hartree–Fock": 1.77, "MP2": 1.74, "CCSD(T)": 1.74, "ZBL": 1.71, "Kr–C": 1.84, "Molière": 2.18}, "formulas'_errors_in_%_of_r²SCAN's_area": {"ZBL": -1.9, "Kr–C": 5.7, "Molière": 25.2}, "nuclear_stopping": {"Al on Cr": {"energy_in_the_laboratory_eV": 456, "eV_Å²": {"r²SCAN": 357.0, "ZBL": 350.0}}, "Cr on Al": {"energy_in_the_laboratory_eV": 878, "eV_Å²": {"r²SCAN": 688.0, "ZBL": 675.0}}}}, {"energy_eV": 1000, "area_Å²": {"r²SCAN": 0.782, "LDA": 0.777, "PBE0": 0.781, "ωB97M-V": 0.782, "Hartree–Fock": 0.786, "MP2": 0.781, "CCSD(T)": 0.782, "ZBL": 0.788, "Kr–C": 0.848, "Molière": 0.958}, "formulas'_errors_in_%_of_r²SCAN's_area": {"ZBL": 0.8, "Kr–C": 8.5, "Molière": 22.6}, "nuclear_stopping": {"Al on Cr": {"energy_in_the_laboratory_eV": 1519, "eV_Å²": {"r²SCAN": 534.0, "ZBL": 538.0}}, "Cr on Al": {"energy_in_the_laboratory_eV": 2927, "eV_Å²": {"r²SCAN": 1030.0, "ZBL": 1040.0}}}}, {"energy_eV": 3000, "area_Å²": {"r²SCAN": 0.353, "LDA": 0.352, "PBE0": 0.353, "ωB97M-V": 0.353, "Hartree–Fock": 0.354, "MP2": 0.353, "CCSD(T)": 0.353, "ZBL": 0.347, "Kr–C": 0.369, "Molière": 0.383}, "formulas'_errors_in_%_of_r²SCAN's_area": {"ZBL": -1.9, "Kr–C": 4.3, "Molière": 8.4}, "nuclear_stopping": {"Al on Cr": {"energy_in_the_laboratory_eV": 4557, "eV_Å²": {"r²SCAN": 724.0, "ZBL": 711.0}}, "Cr on Al": {"energy_in_the_laboratory_eV": 8781, "eV_Å²": {"r²SCAN": 1400.0, "ZBL": 1370.0}}}}]}, "electronic_states": {"about": "In r²SCAN. The screening is the energy as a share of the bare nuclei's repulsion. The spin is the excess of electrons with one spin over those with the other, or 2S. Where S² is well over S(S + 1), the determinant mixes several spin states, and its spin needn't be the true ground state's. Other methods' spins are given where their lowest configuration's differs. A dipole is positive if the second atom's end is. The next configuration's energy is over the lowest's, and is given only where one that was run lies within 1 eV. It has to differ in its numbers of σ, π, δ or φ electrons, or of doubly filled orbitals.", "values": [{"distance_Å": 0.15, "screening": 0.358, "electrons": "18 σ, 15 π, 4 δ", "spin": 1, "S²": 0.76, "highest_filled_level_eV": -6.66, "dipole_D": -1.92, "next_configuration_eV": 0.13, "starts_tried": 5}, {"distance_Å": 0.2, "screening": 0.273, "electrons": "17 σ, 16 π, 4 δ", "spin": 1, "S²": 0.82, "highest_filled_level_eV": -6.06, "dipole_D": 1.77, "next_configuration_eV": 0.55, "starts_tried": 7}, {"distance_Å": 0.25, "screening": 0.216, "electrons": "17 σ, 16 π, 4 δ", "spin": 1, "S²": 0.77, "highest_filled_level_eV": -6.06, "dipole_D": 2.22, "starts_tried": 7}, {"distance_Å": 0.3, "screening": 0.176, "electrons": "18 σ, 15 π, 4 δ", "spin": 1, "S²": 1.02, "highest_filled_level_eV": -4.4, "dipole_D": 2.65, "spin_in_other_methods": {"MP2": 3, "CCSD(T)": 3}, "next_configuration_eV": 0.73, "starts_tried": 12}, {"distance_Å": 0.35, "screening": 0.14, "electrons": "18 σ, 15 π, 4 δ", "spin": 1, "S²": 0.76, "highest_filled_level_eV": -3.64, "dipole_D": 5.47, "spin_in_other_methods": {"Hartree–Fock": 3}, "next_configuration_eV": 0.16, "starts_tried": 11}, {"distance_Å": 0.4, "screening": 0.111, "electrons": "18 σ, 15 π, 4 δ", "spin": 1, "S²": 0.76, "highest_filled_level_eV": -4.1, "dipole_D": 5.27, "spin_in_other_methods": {"Hartree–Fock": 3}, "next_configuration_eV": 0.7, "starts_tried": 9}, {"distance_Å": 0.45, "screening": 0.0895, "electrons": "18 σ, 15 π, 4 δ", "spin": 1, "S²": 0.76, "highest_filled_level_eV": -4.6, "dipole_D": 4.81, "starts_tried": 10}, {"distance_Å": 0.5, "screening": 0.0734, "electrons": "18 σ, 15 π, 4 δ", "spin": 1, "S²": 0.76, "highest_filled_level_eV": -5.04, "dipole_D": 4.17, "starts_tried": 11}, {"distance_Å": 0.6, "screening": 0.0519, "electrons": "18 σ, 15 π, 4 δ", "spin": 1, "S²": 0.76, "highest_filled_level_eV": -5.31, "dipole_D": 2.75, "starts_tried": 11}, {"distance_Å": 0.7, "screening": 0.0386, "electrons": "18 σ, 15 π, 4 δ", "spin": 1, "S²": 1.03, "highest_filled_level_eV": -4.48, "dipole_D": 1.5, "starts_tried": 16}, {"distance_Å": 0.8, "screening": 0.0289, "electrons": "18 σ, 15 π, 4 δ", "spin": 1, "S²": 1.56, "highest_filled_level_eV": -3.67, "dipole_D": 1.09, "next_configuration_eV": 0.32, "starts_tried": 21}, {"distance_Å": 0.9, "screening": 0.0208, "electrons": "19 σ, 15 π, 3 δ", "spin": 3, "S²": 3.78, "highest_filled_level_eV": -3.44, "dipole_D": 1.88, "spin_in_other_methods": {"LDA": 1, "Hartree–Fock": 5, "MP2": 1, "CCSD(T)": 1}, "next_configuration_eV": 0.0, "starts_tried": 26}, {"distance_Å": 1.0, "screening": 0.0144, "electrons": "19 σ, 16 π, 2 δ", "spin": 3, "S²": 3.79, "highest_filled_level_eV": -3.37, "dipole_D": 2.92, "spin_in_other_methods": {"MP2": 1}, "next_configuration_eV": 0.46, "starts_tried": 18}, {"distance_Å": 1.1, "screening": 0.00995, "electrons": "19 σ, 16 π, 2 δ", "spin": 3, "S²": 3.79, "highest_filled_level_eV": -3.46, "dipole_D": 3.45, "next_configuration_eV": 0.9, "starts_tried": 17}, {"distance_Å": 1.2, "screening": 0.00699, "electrons": "19 σ, 16 π, 2 δ", "spin": 3, "S²": 3.81, "highest_filled_level_eV": -3.63, "dipole_D": 3.62, "starts_tried": 16}, {"distance_Å": 1.3, "screening": 0.00498, "electrons": "19 σ, 16 π, 2 δ", "spin": 3, "S²": 3.87, "highest_filled_level_eV": -3.93, "dipole_D": 3.2, "starts_tried": 16}, {"distance_Å": 1.4, "screening": 0.00359, "electrons": "19 σ, 16 π, 2 δ", "spin": 3, "S²": 3.99, "highest_filled_level_eV": -3.76, "dipole_D": 2.85, "spin_in_other_methods": {"Hartree–Fock": 5, "MP2": 1}, "next_configuration_eV": 0.69, "starts_tried": 16}, {"distance_Å": 1.5, "screening": 0.0026, "electrons": "19 σ, 16 π, 2 δ", "spin": 3, "S²": 4.12, "highest_filled_level_eV": -3.64, "dipole_D": 2.9, "spin_in_other_methods": {"Hartree–Fock": 5, "MP2": 1}, "next_configuration_eV": 0.36, "starts_tried": 17}, {"distance_Å": 1.6, "screening": 0.00189, "electrons": "19 σ, 16 π, 2 δ", "spin": 3, "S²": 4.28, "highest_filled_level_eV": -3.55, "dipole_D": 3.03, "spin_in_other_methods": {"Hartree–Fock": 5, "MP2": 5}, "next_configuration_eV": 0.03, "starts_tried": 17}, {"distance_Å": 1.8, "screening": 0.000781, "electrons": "20 σ, 15 π, 2 δ", "spin": 5, "S²": 9.1, "highest_filled_level_eV": -3.94, "dipole_D": 1.2, "next_configuration_eV": 0.54, "starts_tried": 16}, {"distance_Å": 2.0, "screening": 0.000105, "electrons": "20 σ, 15 π, 2 δ", "spin": 5, "S²": 9.3, "highest_filled_level_eV": -3.63, "dipole_D": 1.59, "spin_in_other_methods": {"Hartree–Fock": 7}, "next_configuration_eV": 0.36, "starts_tried": 19}, {"distance_Å": 2.2, "screening": -0.000273, "electrons": "20 σ, 15 π, 2 δ", "spin": 5, "S²": 9.46, "highest_filled_level_eV": -3.43, "dipole_D": 1.87, "spin_in_other_methods": {"Hartree–Fock": 7, "MP2": 7}, "next_configuration_eV": 0.13, "starts_tried": 19}, {"distance_Å": 2.4, "screening": -0.000492, "electrons": "21 σ, 14 π, 2 δ", "spin": 5, "S²": 8.94, "highest_filled_level_eV": -3.65, "dipole_D": 1.33, "spin_in_other_methods": {"Hartree–Fock": 7}, "next_configuration_eV": 0.08, "starts_tried": 23}]}, "convergence_with_the_basis": [{"distance_Å": 0.3, "r²SCAN_eV": {"double_zeta": 2671.4, "triple_zeta": 2640.4, "quadruple_zeta": 2638.7}, "triple_over_quadruple_in_%": 0.1}, {"distance_Å": 0.7, "r²SCAN_eV": {"double_zeta": 251.3, "triple_zeta": 247.8, "quadruple_zeta": 247.5}, "triple_over_quadruple_in_%": 0.1}, {"distance_Å": 1.2, "r²SCAN_eV": {"double_zeta": 26.3, "triple_zeta": 26.17, "quadruple_zeta": 26.16}, "triple_over_quadruple_in_%": 0.0}, {"distance_Å": 1.8, "r²SCAN_eV": {"double_zeta": 1.935, "triple_zeta": 1.949, "quadruple_zeta": 1.944}, "triple_over_quadruple_in_%": 0.3}], "against_VASP": {"about": "How close VASP's PAW files can come. These are other runs than those above: r²SCAN without spin and with Fermi smearing of 0.3 eV, for the pair and its atoms, so that both codes treat spin and occupations alike. The values are free energies. VASP had its PBE-made files, a cubic box of 11 Å and the stated cutoff. Its error is against PySCF with all electrons, and includes those of its frozen cores, its overlapping spheres, its cutoff and its box, and that of PySCF's basis. The box's reached 3.5% in tests with Cs, at 3 eV. VASP's error is given as a percentage only where the all-electron repulsion is over 3 eV. A null is a run that didn't converge or finish, as VASP's may not where its spheres overlap far.", "values": [{"distance_Å": 0.7, "all_electrons_eV": 243.4, "VASP_eV": {"Al and Cr at 400 eV": 34.23, "Al and Cr_pv at 400 eV": 61.45, "Al_sv_GW and Cr_sv_GW at 900 eV": null}, "error_in_%": {"Al and Cr at 400 eV": -85.9, "Al and Cr_pv at 400 eV": -74.8}}, {"distance_Å": 0.8, "all_electrons_eV": 158.3, "VASP_eV": {"Al and Cr at 400 eV": 23.09, "Al and Cr_pv at 400 eV": 40.58, "Al_sv_GW and Cr_sv_GW at 900 eV": null}, "error_in_%": {"Al and Cr at 400 eV": -85.4, "Al and Cr_pv at 400 eV": -74.4}}, {"distance_Å": 0.9, "all_electrons_eV": 99.57, "VASP_eV": {"Al and Cr at 400 eV": 17.94, "Al and Cr_pv at 400 eV": 30.49, "Al_sv_GW and Cr_sv_GW at 900 eV": null}, "error_in_%": {"Al and Cr at 400 eV": -82.0, "Al and Cr_pv at 400 eV": -69.4}}, {"distance_Å": 1.0, "all_electrons_eV": 60.73, "VASP_eV": {"Al and Cr at 400 eV": 15.26, "Al and Cr_pv at 400 eV": 24.98, "Al_sv_GW and Cr_sv_GW at 900 eV": 35.68}, "error_in_%": {"Al and Cr at 400 eV": -74.9, "Al and Cr_pv at 400 eV": -58.9, "Al_sv_GW and Cr_sv_GW at 900 eV": -41.3}}, {"distance_Å": 1.1, "all_electrons_eV": 37.04, "VASP_eV": {"Al and Cr at 400 eV": 13.3, "Al and Cr_pv at 400 eV": 20.73, "Al_sv_GW and Cr_sv_GW at 900 eV": 30.9}, "error_in_%": {"Al and Cr at 400 eV": -64.1, "Al and Cr_pv at 400 eV": -44.0, "Al_sv_GW and Cr_sv_GW at 900 eV": -16.6}}, {"distance_Å": 1.2, "all_electrons_eV": 22.86, "VASP_eV": {"Al and Cr at 400 eV": 11.23, "Al and Cr_pv at 400 eV": 16.36, "Al_sv_GW and Cr_sv_GW at 900 eV": 22.36}, "error_in_%": {"Al and Cr at 400 eV": -50.8, "Al and Cr_pv at 400 eV": -28.4, "Al_sv_GW and Cr_sv_GW at 900 eV": -2.2}}, {"distance_Å": 1.3, "all_electrons_eV": 14.2, "VASP_eV": {"Al and Cr at 400 eV": 8.896, "Al and Cr_pv at 400 eV": 12.0, "Al_sv_GW and Cr_sv_GW at 900 eV": 14.43}, "error_in_%": {"Al and Cr at 400 eV": -37.3, "Al and Cr_pv at 400 eV": -15.5, "Al_sv_GW and Cr_sv_GW at 900 eV": 1.6}}, {"distance_Å": 1.4, "all_electrons_eV": 8.686, "VASP_eV": {"Al and Cr at 400 eV": 6.455, "Al and Cr_pv at 400 eV": 8.133, "Al_sv_GW and Cr_sv_GW at 900 eV": 8.878}, "error_in_%": {"Al and Cr at 400 eV": -25.7, "Al and Cr_pv at 400 eV": -6.4, "Al_sv_GW and Cr_sv_GW at 900 eV": 2.2}}, {"distance_Å": 1.5, "all_electrons_eV": 5.039, "VASP_eV": {"Al and Cr at 400 eV": 4.185, "Al and Cr_pv at 400 eV": 5.014, "Al_sv_GW and Cr_sv_GW at 900 eV": 5.15}, "error_in_%": {"Al and Cr at 400 eV": -17.0, "Al and Cr_pv at 400 eV": -0.5, "Al_sv_GW and Cr_sv_GW at 900 eV": 2.2}}, {"distance_Å": 1.6, "all_electrons_eV": 2.559, "VASP_eV": {"Al and Cr at 400 eV": 2.269, "Al and Cr_pv at 400 eV": 2.658, "Al_sv_GW and Cr_sv_GW at 900 eV": 2.622}}, {"distance_Å": 1.8, "all_electrons_eV": -0.32, "VASP_eV": {"Al and Cr at 400 eV": -0.335, "Al and Cr_pv at 400 eV": -0.218, "Al_sv_GW and Cr_sv_GW at 900 eV": -0.284}}, {"distance_Å": 2.0, "all_electrons_eV": -1.614, "VASP_eV": {"Al and Cr at 400 eV": -1.608, "Al and Cr_pv at 400 eV": -1.533, "Al_sv_GW and Cr_sv_GW at 900 eV": -1.582}}]}, "notes_on_the_results": {"doubts": ["At 0.9, 1.2, 1.3, 1.4 Å a coupled-cluster amplitude is over 0.25, so one determinant describes the pair poorly, and MP2 and CCSD(T) are less sure there."]}, "run_times": ["a free atom's levels in PySCF, in r²SCAN and then Hartree–Fock, to choose its frozen core, 2 runs (1 atoms): 2 to 7 s each on 16 vCPUs (AMD EPYC).", "all-electron runs of a free atom in PySCF: a search of its configurations in r²SCAN, and then LDA, PBE0, ωB97M-V, Hartree–Fock, MP2 and CCSD(T), 2 runs (1 atoms): 30 to 54 s each on 16 vCPUs (AMD EPYC).", "all-electron runs of the pair at each distance in PySCF: a search of its configurations in r²SCAN, and then LDA, PBE0, ωB97M-V, Hartree–Fock, MP2 and CCSD(T) (2 atoms): 7,257 s on 16 vCPUs (AMD EPYC).", "a search of the pair's configurations, in all-electron Hartree–Fock in PySCF (2 atoms): 424 s on 16 vCPUs (AMD EPYC).", "all-electron runs of a free atom in PySCF, from each high-spin filling of its s and d orbitals: r²SCAN, LDA, PBE0, ωB97M-V, Hartree–Fock, MP2 and CCSD(T) (1 atoms): 102 s on 16 vCPUs (AMD EPYC).", "all-electron r²SCAN single points without spin in PySCF, of the pair and its atoms (2 atoms): 147 s on 16 vCPUs (Intel Xeon)."]}